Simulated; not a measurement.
{"property": "XPS core-level shifts at a defect", "host": "α-Al₂O₃", "formula": "Al2O3", "space_group": "R-3c", "defect": "vanadium (V, which isn't a vacancy) on a site of Al", "symbol": "V_Al(+2)", "charge": 2, "series": ["Core-level shifts of the host's atoms around a guest on a site of Al in α-Al₂O₃"], "method": "Every value is calculated by DFT, and not measured, in the plane-wave PAW program VASP 6.6.1. The cell has 190 sites, on a lattice from r²SCAN in our DFT code, with one mean-value k-point, a cutoff of 410 eV and the PAW files Al_GW, O and V_sv. The start is the lowest state of this charge in an earlier search of many sites, shapes and spins, in r²SCAN and HSE06. Its relaxation is in the meta-GGA r²SCAN, as a closed shell. That state's bonds, charges and core levels are used to choose at most three atoms, within 5.5 Å of the defect. On that structure, r²SCAN, the screened hybrid HSE06 and the GGA PBEsol give each one's binding energy as the difference of two total energies (ΔSCF), without and with a whole core hole. Its electron leaves the cell, the valence electrons relax, and the atoms and the other core electrons are held. The hole has no spin, and there is no spin–orbit coupling. Such an energy holds a constant of the PAW file, so only its shift is given, from a reference in the same supercell. Our own code aligns each cell with the perfect one by its far atoms' core levels, and takes out the potential of a charged defect's images, as Kumagai and Oba's point charges (Phys. Rev. B 89, 195205) in the crystal's calculated static permittivity. Bader charges are from critic2, with the smooth valence density summed in the whole density's basins, so they can differ from all-electron ones. The warm-ups start from neutral atoms' density, which in a charged cell draws a harmless warning from VASP's mixer (BRMIX).", "definitions": "A positive shift is to a higher binding energy. It's that between two peaks of one sample, with one Fermi level, in the limit of few defects. A defect that moves the Fermi level also moves all the peaks together, which isn't counted. A charged defect's own potential is counted, with no screening by free carriers or by a nearby defect of the other sign. The initial-state part is from the Kohn–Sham core level in the ground state, and the screening part is the rest, which is negative where the electrons screen the hole better than at the reference. The final state is the one that an SCF with a closed shell reached, and there are no satellites, widths or intensities. Few atoms lie beside a dilute defect, so a shift doesn't show that its peak could be seen. A small v is a vacancy.", "lab_check": "This method missed its lab check, whose mark was a mean miss of 25%. On 36 shifts of a host's atom with one or two known bonds changed, r²SCAN's mean miss was 0.63 eV, or 56% of the measured shifts' mean size (59% in HSE06 and 52% in PBEsol). Of the 34 that were measured at 0.3 eV or more, it gave 33 the right sign and 1 almost no shift, but it gave the smaller shift of Si–H in silicon the wrong sign. All are lines of O, C, Si, Ge or As, so no metal's line was checked, and none was measured at a lone defect in a bulk crystal. They are of the same bond at a surface, at an interface or in a film, where its strain, screening and charge differ. Our shift was too large in 13 of the 14 where our defect was charged (mostly O–H), and too small in 15 of the 22 where it was neutral. On 6 shifts between two forms of a guest, mostly in heavily doped or implanted samples, r²SCAN's mean miss was 2.55 eV (89%), with every sign right. Most of that miss is from two shifts in SiO₂ between forms of opposite charge, which it made about 2.5 times too large.", "known_error": "In our tests in r²SCAN, a cell about twice as large moved 35 shifts at 16 charged defects by a mean 0.02 eV (1.5% of their mean size) and at most 0.08, and 12 shifts at 6 neutral ones by a mean 0.04 eV (6%) and at most 0.15, at a deep defect in silicon. A cutoff of 600 eV with harder PAW files for the light elements moved 20 shifts by a mean 0.01 eV (0.7%). Like atoms' core levels in the perfect cells differ by up to 0.04 eV, and mostly by under 0.01, so a shift of under 0.1 eV means little. Searching 47 defects again, with three times the random moves, found a state that was over 0.1 eV lower at 5 of their 154 stable charges (3%), all in oxides.", "notes": ["V's own line isn't given, as this defect is the reference for V's other forms in this crystal.", "In our tests on a few gas molecules, the frozen core of this PAW file for Al put two Al 2p shifts a mean 0.15 eV (12%) off all-electron ΔSCF's in PySCF."], "lines": [{"line": "O 1s", "atom": "O2", "which": "the O whose bonds the defect changes most, or one of several such, which is on or near a site of its own, 1.8 Å from the nearest part of the defect", "neighbours_in_r²SCAN": "1 V at 1.77 Å and 3 Al at 1.93 to 2.13 Å", "Bader_charge_in_r²SCAN_e": -1.3, "against": "the line of O in the perfect crystal", "shift_eV": {"r²SCAN": 1.3, "HSE06": 1.43, "PBEsol": 1.22}, "agreement_between_methods": "The three methods agree on the sign. They span 0.21 eV, or 16% of their mean size.", "parts_in_r²SCAN_eV": {"initial_state": 2.44, "screening": -1.14}, "alignment_and_images_included_in_r²SCAN_eV": 0.69, "reference_sites_in_r²SCAN": [{"neighbours": "4 Al at 1.86 to 1.97 Å", "Bader_charge_e": -1.67}]}, {"line": "Al 2p", "atom": "Al9", "which": "of the Al at and around the defect, the one with the largest initial-state shift, which is on or near a site of its own, 2.9 Å from the nearest part of the defect", "neighbours_in_r²SCAN": "6 O at 1.81 to 2.09 Å", "Bader_charge_in_r²SCAN_e": 2.51, "against": "the line of Al in the perfect crystal", "shift_eV": {"r²SCAN": 0.87, "HSE06": 0.9, "PBEsol": 0.84}, "agreement_between_methods": "The three methods agree on the sign. They span 0.06 eV, or 7% of their mean size.", "parts_in_r²SCAN_eV": {"initial_state": 0.93, "screening": -0.06}, "alignment_and_images_included_in_r²SCAN_eV": 0.67, "reference_sites_in_r²SCAN": [{"neighbours": "6 O at 1.86 to 1.97 Å", "Bader_charge_e": 2.51}]}], "structure_in_r²SCAN": {"shape": "One V lies on a 6-fold site of Al, with 6 O at 1.77 to 1.99 Å.", "largest_force_eV_per_Å": 0.03, "triplet_above_the_closed_shell_at_this_structure_and_k_point_eV": 2.38, "nearest_and_most_shifted_atoms": {"columns": "atom, x, y and z (Å from the defect's middle), Bader charge (e), and initial-state shift (eV; Al 2p and O 1s) from its own site in the perfect crystal, or for one of the defect's own atoms from its reference", "rows": ["V1 0.000 0.000 0.000 +2.32 –", "O2 1.585 -0.049 0.796 -1.30 +2.44", "O3 -0.838 -1.346 0.795 -1.30 +2.44", "O4 -0.749 1.400 0.795 -1.30 +2.44", "O5 0.751 -1.250 -1.352 -1.50 +1.49", "O6 -1.460 -0.024 -1.352 -1.50 +1.48", "O7 0.707 1.277 -1.352 -1.50 +1.48", "Al8 -0.001 0.002 -2.739 +2.51 +0.86", "Al9 2.432 -1.427 -0.531 +2.51 +0.93", "Al10 -2.453 -1.391 -0.531 +2.51 +0.92", "Al11 0.019 2.821 -0.531 +2.51 +0.92", "O12 1.659 -2.613 0.821 -1.67 +0.87", "O13 1.433 2.746 0.821 -1.67 +0.86", "O14 -3.095 -0.129 0.821 -1.67 +0.87", "Al15 0.042 -2.801 1.715 +2.51 +0.85", "Al16 2.404 1.440 1.715 +2.51 +0.85"]}, "primitive_cell_Å": ["-4.7596 0.0000 0.0000", "2.3798 -4.1219 0.0000", "-2.3798 1.3740 4.3321"], "supercell_matrix": [[-2, -3, -1], [0, 2, -1], [3, 0, -1]], "nearest_image_Å": 12.7}, "run_times": ["r²SCAN relaxation in VASP, with core levels and a triplet's single point (190 atoms): 652 s on 16 vCPUs (AMD EPYC).", "r²SCAN relaxation of the perfect cell in VASP, with core levels and Bader charges (190 atoms): 284 s on 16 vCPUs (AMD EPYC).", "r²SCAN single point in VASP, and its Bader charges in critic2, 2 runs (190 atoms): 204 to 226 s each on 16 vCPUs (AMD EPYC).", "r²SCAN single points without a core hole and with each, in VASP, from a semilocal warm-up, 3 runs (190 atoms): 305 to 736 s each on 16 vCPUs (AMD EPYC).", "HSE06 single point without a core hole, in VASP, from a semilocal warm-up, 2 runs (190 atoms): 898 to 979 s each on 16 vCPUs (AMD EPYC).", "HSE06 single point with a core hole, in VASP, from a semilocal warm-up, 4 runs (190 atoms): 1,090 to 1,574 s each on 16 vCPUs (AMD EPYC, Intel Xeon).", "PBEsol single points without a core hole and with each, in VASP, from a semilocal warm-up, 3 runs (190 atoms): 177 to 385 s each on 16 vCPUs (AMD EPYC).", "PBEsol single point without a core hole, in VASP, from a semilocal warm-up (190 atoms): 63 s on 16 vCPUs (Intel Xeon)."]}